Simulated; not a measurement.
{"property": "formation energy and charge levels of a defect in a 2D semiconductor or insulator", "host": "monolayer SnSe (puckered)", "formula": "SnSe", "defect": "an adatom of Na", "symbol": "Na_ad", "series": ["Adatoms on monolayer SnSe, with what is put in changing", "Monolayers with Na as an adatom, with the host changing"], "method": "Plane-wave PAW DFT in our DFT code, on a free-standing monolayer that repeats only in its plane, with no symmetry and no vibrations. r²SCAN+rVV10 made 83 rough relaxations in a cell of 48 sites at one k-point, from different sites, remade bonds, random moves and net spins, and from the lowest neutral shapes among 120 relaxations in a learned potential. The search had no starts from the learned potential PET-MAD. In 3,051 other cases its starts gave a neutral form over 0.1 eV (4% of a typical gap) below the other first starts' in 1.0%, and such a form of another defect in 2.4%. That test covered only neutral states. r²SCAN+rVV10 relaxed the lowest few at each charge in the main cell of 100 sites at Γ, and HSE06, which has no dispersion here, relaxed the lowest few of those, and each charge's shape at the next. r²SCAN+rVV10 also tried HSE06's lowest. rev-vdW-DF2 relaxed only r²SCAN+rVV10's lowest, or failing that HSE06's. Each of these three functionals has its own lattice, which is held. Forces were brought under 0.025 eV/Å. The charges from −2 to +2 were tried. The screened hybrid is a single point on HSE06's structure. It is r²SCAN with a share of exact exchange that follows the sheet's calculated screening, from 7% at short range to 100% at long range. Spin–orbit coupling is only in the values that name it, which are single points with any moment along the normal. Each listed charge's lowest state in the main cell was tested by our DFT code's search for lower electronic states. A charged cell is corrected to a lone defect by our own form of the dielectric-slab correction (after Komsa and others, Phys. Rev. X 4, 031044), with r²SCAN+rVV10's static polarisabilities and the far atoms' potentials.", "lab_check_and_known_error": "This kind missed its lab check for levels, sites and ionisation energies, and passed it for the type of doping. The levels were measured by tunnelling in Mo and W dichalcogenides on substrates, while these sheets are free, and are themselves uncertain by 0.1 to 0.35 eV. With spin–orbit shifts added, HSE06's one-electron levels missed 21 measured depths by 0.30 eV on average (14% of the gap, against a mark of 10%), mostly by being shallower, and ordered 87% of clearly different pairs rightly. Its charge transition levels missed 12 by 0.29 eV (15%), the screened hybrid's by 0.27 (14%), and both ordered only 55% rightly. HSE06 had the measured type of doping in 24 of 26 cases, and the site, shape or spin in 10 of 14, some of them measured on thicker crystals, and two hosts' ionisation energies missed by 3% on average. Before doubtful measurements were set aside those were 25 of 29, 10 of 15 and, for three hosts, 6%. No formation energy was checked against a measurement. In r²SCAN+rVV10, and mostly in Mo and W dichalcogenides, a cell about twice as large moved formation energies and levels by 0.02 eV on average (under 1% of the mean energy or gap), though a shallow carrier's can move by 0.2. In that functional VASP repeated 49 formation energies to 0.02 eV on average (0.7% of their mean size), and 99 levels to under 0.01 eV (0.3% of the gap). In 59 cases from across this kind, a search with three times the starts found an HSE06 state that was over 0.1 eV lower (4% of a typical gap) at 10 of 195 charges, by up to 0.85 eV, though at none in a Mo or W dichalcogenide.", "definitions": "A defect counts as named while its guests stay near their sites and no other atom leaves its own by most of a bond. Other defects of the same atoms, such as swaps, weren't searched in full. Charge transition levels are thermodynamic, between the lowest shapes and spins found at each charge, and include the weakly screened energy of charging a sheet in vacuum. Of the band gaps, only the screened hybrid's and G₀W₀'s have that energy too, so a level just beyond another method's edge (a negative depth) can be inside a free sheet's gap. The screened hybrid's depths can be a few tenths of an eV too large, as its gap is mostly wider than G₀W₀'s and lacks spin–orbit coupling. A substrate or a dielectric would narrow the gap, and make donors and acceptors shallower. A carrier spreads over the cell if its mean weight on the outer half of the atoms is over 60% of that on all. A charge that is only such a carrier isn't counted, and a method that doesn't hold a charge has no value for its levels. A defect that is positive at mid-gap acts as a donor, and one that is negative as an acceptor, while a neutral one may still be a deep trap. There two charges are given where a level lies within 0.1 eV, and a neutral defect's spread carrier counts as given up. The screening length is 2π times the in-plane polarisability. One-electron levels are Kohn–Sham eigenvalues above that method's valence band, aligned by the far atoms with no charge correction. They're among the ten bands on either side of the last filled one, less those that spread over the cell. Without spin or spin–orbit coupling each holds two electrons. HSE06's solid reservoirs have r²SCAN+rVV10's cells, which are scaled to its own minimum unless they hold layers, chains or molecules. In a limit that is rich in one of the host's elements, the monolayer sets the other's, and no further compound is considered. A method in which the monolayer is unstable against its elements has no such limits. Heights count from the bent sheet, and nearest atoms are in Å from the defect's middle, with z along the normal. Moments are Hirshfeld's. A small v is a vacancy.", "notes": ["Na_ad(-1) bends or strains the whole cell, so its energy depends on the cell's size.", "At the charge +2, r²SCAN+rVV10 didn't hold a further hole at the defect.", "At the charge -2, r²SCAN+rVV10 didn't hold a further electron at the defect."], "host_values": {"lattice_constants_Å": {"HSE06": [4.196, 4.51], "r²SCAN+rVV10": [4.168, 4.492], "rev-vdW-DF2": [4.267, 4.393]}, "bonds_in_HSE06_Å": {"Sn–Se": [2.69, 2.82]}, "band_gap_eV": {"HSE06": 1.6, "screened hybrid": 2.19, "r²SCAN+rVV10": 1.39, "rev-vdW-DF2": 1.01, "r²SCAN+rVV10 with spin–orbit coupling": 1.3, "G₀W₀ from r²SCAN, on HSE06's structure": 2.22}, "valence_band_from_the_vacuum_eV": {"HSE06": -4.77, "screened hybrid": -5.08, "r²SCAN+rVV10": -4.65, "rev-vdW-DF2": -4.53, "r²SCAN+rVV10 with spin–orbit coupling": -4.64}, "static_screening_length_in_r²SCAN+rVV10_Å": 116.7, "carriers_trapped_by_the_perfect_sheet": {"about": "In the same cells and methods, the sheet with no defect was searched for a pair of holes or of electrons that traps itself, from joined atoms and broken bonds, and in HSE06 for a single carrier, from a few distortions. A positive depth means that they are lower trapped than in the band, and a negative one that the state is metastable. No barrier to trapping was calculated, and none of this was checked against a measurement.", "states": [{"carriers": "two electrons", "structure_in_HSE06": "Of the host's atoms, these have drawn together: Se–Sn from 3.37 to 2.87 Å, Se–Sn from 3.37 to 2.95 Å and Sn–Sn from 4.20 to 3.13 Å. Of the host's atoms, these have drawn apart: Se–Sn from 2.82 to 3.43 Å (×2). The sheet bends by 0.4 Å across the cell.", "transition": "(0/-2)", "below_the_conduction_band_eV": {"HSE06": -0.22, "screened hybrid": 0.1, "r²SCAN+rVV10": -0.31}}]}, "formation_energy_eV_per_formula_unit": {"HSE06": -0.79, "r²SCAN+rVV10": -0.65, "rev-vdW-DF2": -0.69}}, "formation_energy_when_neutral_eV": {"caution": "Some of these results are doubtful; see the notes after them.", "from bcc Na": {"HSE06": 0.25, "r²SCAN+rVV10": 0.11, "rev-vdW-DF2": 0.11}, "notes_on_the_results": {"caution": ["A carrier spreads over the cell, so this value depends on the cell's size. In r²SCAN+rVV10 it moves by +0.27 eV from Γ to the zone's boundary."]}}, "energy_released_as_the_free_neutral_atom_joins_the_sheet_eV": {"HSE06": 0.8, "r²SCAN+rVV10": 1.02, "rev-vdW-DF2": 0.91}, "charge_with_the_Fermi_level_at_mid_gap": {"HSE06": "+1", "screened hybrid": "+1", "r²SCAN+rVV10": "+1", "rev-vdW-DF2": "+1"}, "charges_stable_within_the_gap": {"HSE06": [1, -1], "screened hybrid": [1, -1]}, "charge_transition_levels": [{"transition": "(+1/0)", "caution": "Some of these results are doubtful; see the notes after them.", "from_the_vacuum_eV": {"HSE06": -3.43, "screened hybrid": -3.35, "r²SCAN+rVV10": -3.49, "rev-vdW-DF2": -3.71, "r²SCAN+rVV10 with spin–orbit coupling": -3.53}, "above_the_valence_band_eV": {"HSE06": 1.34, "screened hybrid": 1.73, "r²SCAN+rVV10": 1.16, "rev-vdW-DF2": 0.83, "r²SCAN+rVV10 with spin–orbit coupling": 1.12}, "below_the_conduction_band_eV": {"HSE06": 0.26, "screened hybrid": 0.46, "r²SCAN+rVV10": 0.23, "rev-vdW-DF2": 0.19, "r²SCAN+rVV10 with spin–orbit coupling": 0.18}, "notes_on_the_results": {"caution": ["A carrier spreads over the cell, so this is a shallow, band-like level whose depth is mostly set by the cell's size, above all in the screened hybrid. In r²SCAN+rVV10 it moves by +0.27 eV from Γ to the zone's boundary. In HSE06 the charge 0 is never the lowest (negative U)."]}}, {"transition": "(0/-1)", "caution": "Some of these results are doubtful; see the notes after them.", "from_the_vacuum_eV": {"HSE06": -3.61, "screened hybrid": -3.77, "r²SCAN+rVV10": -3.6, "rev-vdW-DF2": -3.49, "r²SCAN+rVV10 with spin–orbit coupling": -3.6}, "above_the_valence_band_eV": {"HSE06": 1.16, "screened hybrid": 1.31, "r²SCAN+rVV10": 1.06, "rev-vdW-DF2": 1.04, "r²SCAN+rVV10 with spin–orbit coupling": 1.05}, "below_the_conduction_band_eV": {"HSE06": 0.44, "screened hybrid": 0.88, "r²SCAN+rVV10": 0.33, "rev-vdW-DF2": -0.03, "r²SCAN+rVV10 with spin–orbit coupling": 0.25}, "notes_on_the_results": {"caution": ["A carrier spreads over the cell at one of the two charges, so this value depends on the cell's size. In r²SCAN+rVV10 it moves by -0.27 eV from Γ to the zone's boundary. In HSE06 the charge 0 is never the lowest (negative U)."]}}, {"transition": "(+1/-1)", "from_the_vacuum_eV": {"HSE06": -3.52, "screened hybrid": -3.56, "r²SCAN+rVV10": -3.55, "rev-vdW-DF2": -3.6, "r²SCAN+rVV10 with spin–orbit coupling": -3.56}, "above_the_valence_band_eV": {"HSE06": 1.25, "screened hybrid": 1.52, "r²SCAN+rVV10": 1.11, "rev-vdW-DF2": 0.93, "r²SCAN+rVV10 with spin–orbit coupling": 1.08}, "below_the_conduction_band_eV": {"HSE06": 0.35, "screened hybrid": 0.67, "r²SCAN+rVV10": 0.28, "rev-vdW-DF2": 0.08, "r²SCAN+rVV10 with spin–orbit coupling": 0.22}}], "agreement_of_the_methods": "HSE06, r²SCAN+rVV10 and rev-vdW-DF2 agree on the sign of the formation energy from the elements, and span 0.14 eV, or 56% of the largest. HSE06, screened hybrid, r²SCAN+rVV10 and rev-vdW-DF2 agree on its charge at mid-gap. From the vacuum, the 4 functionals' (+1/0) levels span 0.36 eV, or 22% of HSE06's gap. From the vacuum, the 4 functionals' (0/-1) levels span 0.28 eV, or 17% of HSE06's gap. From the vacuum, the 4 functionals' (+1/-1) levels span 0.08 eV, or 5% of HSE06's gap.", "states": [{"charge": 1, "method": "HSE06", "net_spin_μB": 0, "structure": "One Na lies 1.83 Å beyond the sheet's outer plane of atoms, in a hollow, with 2 Se at 2.92 Å and 2 Sn at 3.08 and 3.33 Å.", "Bader_charges_e": ["Na +0.87"], "one_electron_levels_in_the_gap_eV": {"HSE06": [], "r²SCAN+rVV10 with spin–orbit coupling": []}, "charge_correction_eV": 0.57, "nearest_atoms": ["Na 0.00 0.00 3.33", "Se 2.09 0.61 1.39", "Se -2.09 0.61 1.39", "Sn 0.00 -2.43 1.44", "Sn 0.00 2.67 1.34"], "next_states_found": [{"higher_by_eV": {"HSE06": 0.1}, "net_spin_μB": 0, "structure": "One Na lies 1.92 Å beyond the sheet's outer plane of atoms, with 2 Se at 2.85 and 3.30 Å and 2 Sn at 3.13 Å."}]}, {"charge": 0, "method": "HSE06", "net_spin_μB": 1, "structure": "One Na lies 1.76 Å beyond the sheet's outer plane of atoms, in a hollow, with 2 Se at 2.87 Å and 2 Sn at 3.06 and 3.30 Å.", "Bader_charges_e": ["Na +0.86"], "electrons_spread_over_the_cell": 1, "one_electron_levels_in_the_gap_eV": {"HSE06": [], "r²SCAN+rVV10 with spin–orbit coupling": []}, "nearest_atoms": ["Na 0.00 0.00 3.26", "Se 2.11 0.62 1.41", "Se -2.11 0.61 1.41", "Sn 0.00 -2.47 1.45", "Sn 0.00 2.69 1.35"], "next_states_found": [{"higher_by_eV": {"HSE06": 0.06}, "net_spin_μB": 1, "structure": "One Na lies 1.54 Å beyond the sheet's outer plane of atoms, in a hollow, with 2 Se at 2.90 and 2.96 Å and 2 Sn at 3.09 and 3.14 Å. Of the host's atoms, these have drawn together: Se–Sn from 3.37 to 2.98 Å. Of the host's atoms, these have drawn apart: Se–Sn from 2.82 to 3.93 Å. The sheet bends by 0.3 Å across the cell."}, {"higher_by_eV": {"HSE06": 0.09}, "net_spin_μB": 1, "structure": "One Na lies 2.16 Å beyond the sheet's outer plane of atoms, with 1 Se at 2.85 Å and 2 Sn at 3.28 Å."}]}, {"charge": -1, "method": "HSE06", "net_spin_μB": 0, "structure": "One Sn lies 0.44 Å beyond the sheet's outer plane of atoms, in a hollow, with 2 Se at 2.73 and 2.77 Å, 1 Sn at 2.90 Å and 1 Na at 3.00 Å. One Na lies 1.26 Å beyond the sheet's outer plane of atoms, in a hollow, with 2 Se at 2.91 Å and 2 Sn at 3.00 and 3.19 Å. A site of Sn is empty, and around it Se–Se is 3.98, 4.07 and 4.70 Å, against 3.95 and 4.20 Å in the perfect sheet. Of the host's atoms, these have drawn together: Se–Sn from 3.37 to 2.85 Å and Se–Sn from 3.37 to 2.95 Å. Of the host's atoms, these have drawn apart: Se–Sn from 2.82 to 3.31 Å. The sheet bends by 0.5 Å across the cell.", "Bader_charges_e": ["Sn +0.25", "Na +0.82"], "one_electron_levels_in_the_gap_eV": {"HSE06": ["0.51: filled, 65% on Sn, 28% on Se, 7% on Na"], "r²SCAN+rVV10 with spin–orbit coupling": ["0.49 (×2): filled"]}, "charge_correction_eV": 0.36, "nearest_atoms": ["Sn -1.38 0.29 2.32", "Na 1.50 0.05 3.13", "Se -0.35 0.06 -0.20", "Se -2.20 2.78 1.43", "Se 2.01 2.54 1.74", "Sn -4.16 -0.48 2.03", "Se 2.23 -2.41 1.76", "Sn 4.32 -0.55 1.77", "Se -2.46 -2.70 1.74", "Sn 1.81 1.83 -0.81", "Sn 1.96 -2.48 -0.89", "Sn -2.22 1.86 -1.14", "Sn -2.26 -2.59 -0.92", "Se -4.26 0.07 -0.61"], "next_states_found": [{"higher_by_eV": {"HSE06": 0.59}, "net_spin_μB": 0, "structure": "One Na lies 2.15 Å beyond the sheet's outer plane of atoms, with 1 Se at 2.84 Å and 2 Sn at 3.26 Å."}]}], "lowest_neutral_shapes_of_the_search": [{"method": "r²SCAN+rVV10, roughly, in the small cell", "above_the_lowest_eV": 0.0, "net_spin_μB": 1, "structure": "One Na lies 2.05 Å beyond the sheet's outer plane of atoms, in a hollow, with 2 Se at 3.04 Å and 2 Sn at 3.13 and 3.20 Å."}, {"method": "r²SCAN+rVV10, roughly, in the small cell", "above_the_lowest_eV": 0.02, "net_spin_μB": 1, "structure": "One Na lies 2.24 Å beyond the sheet's outer plane of atoms, bridging two atoms, with 1 Se at 2.87 Å and 2 Sn at 3.30 Å."}], "run_times": ["r²SCAN+rVV10 single point in our DFT code (48 atoms): 23 s on 4 vCPUs (AMD EPYC).", "r²SCAN+rVV10 rough relaxations of the search, up to eight in turn, in our DFT code, 16 runs (49 atoms): 85 to 3,466 s each on 4 vCPUs (AMD EPYC 9755).", "relaxations with a learned potential, and not DFT (49 atoms): 6 s on one shared H100.", "r²SCAN+rVV10 single point in our DFT code, 5 runs (100 to 101 atoms): 43 to 226 s each on 16 vCPUs (AMD EPYC, AMD EPYC 9755).", "r²SCAN+rVV10 relaxation in our DFT code, 11 runs (101 atoms): 197 to 847 s each on 16 vCPUs (AMD EPYC 9755).", "HSE06 single point in our DFT code (100 atoms): 12 s on one H200.", "HSE06 relaxation in our DFT code, 10 runs (101 atoms): 16 to 37 s each on one H100.", "HSE06 search for a lower electronic state in our DFT code, 4 runs (101 atoms): 34 to 51 s each on one H100.", "r²SCAN+rVV10 search for a lower electronic state in our DFT code, 4 runs (101 atoms): 326 to 621 s each on 16 vCPUs (AMD EPYC 9755).", "screened hybrid single point in our DFT code (100 atoms): 36 s on one H200.", "screened hybrid single point with a search for a lower electronic state in our DFT code, 3 runs (101 atoms): 51 to 127 s each on one H100.", "rev-vdW-DF2 single point in our DFT code (100 atoms): 33 s on 16 vCPUs (AMD EPYC).", "rev-vdW-DF2 relaxation with a search for a lower electronic state in our DFT code, 3 runs (101 atoms): 173 to 394 s each on 16 vCPUs (AMD EPYC 9755).", "r²SCAN+rVV10 spin–orbit single point in our DFT code (100 atoms): 15 s on one H200.", "r²SCAN+rVV10 spin–orbit single point with a search for a lower electronic state in our DFT code, 3 runs (101 atoms): 13 to 39 s each on one H100."]}